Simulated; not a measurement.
{"formula": "C9H12Cl2CuN4", "space_group": "P-1", "property": "band gap", "method": {"name": "HSE06, without phonons or spin–orbit coupling", "program": "dft", "known_error": "In our tests on 44 magnetic insulators of 3d metals, HSE06 missed the measured gap, mostly an edge of absorption, by 0.7 eV on average, and was usually too wide."}, "notes": ["The least direct gap is taken within one spin.", "Excitations within a partly filled d shell can absorb light far below this gap.", "Coordinates of k are in the reciprocal axes of the conventional cell.", "The remaining notes are on the crystal's structure and ground state.", "r²SCAN binds monovalent Cu in halides too weakly against divalent Cu and the metal, by 0.3 to 0.5 eV for each Cu atom in our tests against measurement. So it makes the real CuCl, CuBr and CuI unstable, and halides with less Cu too stable.", "r²SCAN+rVV10 can choose the wrong magnetic order, or give one to a crystal that really has none."], "caution": "The crystal's structure or ground state is in some doubt; see the notes after the results.", "structure": {"cell": {"a": 8.118, "b": 9.127, "c": 9.236, "alpha": 66.61, "beta": 64.41, "gamma": 78.57}, "sites": [["Cu", "2i", 0.1617, 0.3773, 0.1311], ["C", "2i", 0.0236, 0.951, 0.1985], ["C", "2i", 0.0592, 0.6789, 0.5187], ["C", "2i", 0.0918, 0.0709, 0.6197], ["C", "2i", 0.1997, 0.6244, 0.3949], ["C", "2i", 0.2431, 0.9845, 0.5463], ["C", "2i", 0.2687, 0.4868, 0.4909], ["C", "2i", 0.3054, 0.0633, 0.3676], ["C", "2i", 0.423, 0.3763, 0.4368], ["C", "2i", 0.4711, 0.0226, 0.2342], ["N", "2i", 0.0432, 0.584, 0.6765], ["N", "2i", 0.0672, 0.1944, 0.4867], ["N", "2i", 0.1689, 0.4656, 0.6578], ["N", "2i", 0.1962, 0.1912, 0.3314], ["H", "2i", -0.0143, 0.1499, 0.8333], ["H", "2i", -0.0211, 0.0604, 0.1177], ["H", "2i", 0.1673, 0.9623, 0.1678], ["H", "2i", 0.1992, 0.3914, 0.7614], ["H", "2i", 0.2467, 0.6729, 0.2572], ["H", "2i", 0.3011, 0.8776, 0.6155], ["H", "2i", 0.3742, 0.2606, 0.4665], ["H", "2i", 0.5117, 0.3546, 0.5052], ["H", "2i", 0.4484, 1.0706, 0.7049], ["H", "2i", 0.4378, 0.979, 0.1562], ["H", "2i", 0.5545, 0.1272, 0.1471], ["H", "2i", 0.4963, 0.5744, 0.7005], ["Cl", "2i", 0.1765, 0.6365, 0.9616], ["Cl", "2i", 0.3422, 0.2786, 0.9292]], "relaxed_in": "r²SCAN+rVV10", "starting_structure": "a measured one from the Crystallography Open Database"}, "values": {"band_gap_eV": 3.17, "gap_type": "between opposite spins", "valence_top_at": "zone-boundary point k = (0.5, 0, 0)", "conduction_bottom_at": "zone-boundary point k = (0.5, 0, 0)", "least_direct_gap_eV": 3.26, "least_direct_gap_at": "zone-boundary point k = (0.5, 0, 0)", "sizes_of_the_largest_moments_within_atomic_spheres_μB": {"Cu": 0.68}}, "ground_state": {"method": "r²SCAN+rVV10", "program": "dft", "energy_above_hull_meV_per_atom": 232, "band_gap_eV": 1.47, "magnetic_order": "ferromagnetic", "kind_of_order_is_decided_in_this_method": false}, "notes_on_the_results": {"notes": ["The valence top is in the majority spin, and the conduction bottom in the other.", "The remaining notes are on the crystal's structure and ground state.", "Its volume ends 7% smaller than in the measured structure from which it began. The calculation leaves out thermal and zero-point expansion.", "The magnetic order is undecided, since the lowest states are too close to rank with confidence.", "The gap depends on the order: in r²SCAN+rVV10 and on the same k-points, another state, with opposed spins and no net moment, has a gap that is 0.05 eV wider."]}, "run_times": {"this_property": ["HSE06 single point with band energies (56 atoms, 18 k-points, bands at 7 k-points, spin-polarised): 2.2 min on 32 vCPUs (Intel Xeon)."]}}